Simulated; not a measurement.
{"formula": "CuTh2(PO4)3", "space_group": "C2/c", "property": "electric field gradients and quadrupole couplings", "method": {"name": "r²SCAN", "program": "dft", "known_error": "In our tests on 74 crystals, 83 quadrupole couplings of various elements lay typically 10% from the measured ones, and within 25% four times in five, though small ones can be far off."}, "notes": ["The gradients are for atoms at rest. Vzz is the tensor's principal value of largest size. A coupling is the size of eQVzz/h, for the isotope's tabulated quadrupole moment Q (Stone, IAEA, INDC(NDS)-0833, 2021). A site's number counts its element's sites in the structure's order.", "Spin–orbit coupling is left out, which can move the gradients at and beside Th. In our tests it moved some heavy elements' by next to nothing, and Bi's in Bi₂Se₃ by over half.", "We haven't compared a gradient at Th with measurement, so the known error doesn't cover it.", "The remaining notes are on the crystal's structure and ground state.", "r²SCAN puts Cu's and Ag's filled d levels too high, so such a compound's gap is typically 0.8 to 1.5 eV too narrow, and can close."], "caution": "Some of these results are doubtful; see the notes after them.", "values": {"sites": {"Cu": {"Vzz_1e21_V_per_m2": -9.09, "asymmetry": 0.34, "Vzz_axis": "towards a neighbouring O", "isotope": "63Cu", "quadrupole_coupling_size_MHz": 48.4, "highest_NQR_line_MHz": 24.6}, "Th": {"Vzz_1e21_V_per_m2": -30.3, "asymmetry": 0.27, "isotope": "229Th", "quadrupole_coupling_size_MHz": 2277, "highest_NQR_line_MHz": 674}, "P1": {"Vzz_1e21_V_per_m2": 1.73, "asymmetry": 0.95}, "P2": {"Vzz_1e21_V_per_m2": 1.88, "asymmetry": 0.44}, "O1": {"Vzz_1e21_V_per_m2": 8.84, "asymmetry": 0.74, "isotope": "17O", "quadrupole_coupling_size_MHz": 5.47, "highest_NQR_line_MHz": 1.51}, "O2": {"Vzz_1e21_V_per_m2": 9.1, "asymmetry": 0.32, "isotope": "17O", "quadrupole_coupling_size_MHz": 5.63, "highest_NQR_line_MHz": 1.66}, "O3": {"Vzz_1e21_V_per_m2": 8.82, "asymmetry": 0.06, "isotope": "17O", "quadrupole_coupling_size_MHz": 5.46, "highest_NQR_line_MHz": 1.64}, "O4": {"Vzz_1e21_V_per_m2": 8.56, "asymmetry": 0.38, "isotope": "17O", "quadrupole_coupling_size_MHz": 5.3, "highest_NQR_line_MHz": 1.55}, "O5": {"Vzz_1e21_V_per_m2": 8.78, "asymmetry": 0.46, "isotope": "17O", "quadrupole_coupling_size_MHz": 5.43, "highest_NQR_line_MHz": 1.57}, "O6": {"Vzz_1e21_V_per_m2": 9.1, "asymmetry": 0.05, "isotope": "17O", "quadrupole_coupling_size_MHz": 5.63, "highest_NQR_line_MHz": 1.69}}}, "structure": {"cell": {"a": 22.249, "b": 6.758, "c": 7.059, "beta": 109.77}, "sites": [["Cu", "4a", 0, 0, 0], ["Th", "8f", 0.1398, 0.3535, 0.1239], ["P", "4e", 0, 0.3571, 0.25], ["P", "8f", 0.1813, 0.182, 0.6685], ["O", "8f", 0.0351, 0.2219, 0.1424], ["O", "8f", 0.0523, 0.4837, 0.3923], ["O", "8f", 0.1451, 0.0128, 0.1123], ["O", "8f", 0.1522, 0.3144, 0.7971], ["O", "8f", 0.1718, 0.3123, 0.4807], ["O", "8f", 0.2484, 0.3544, 0.2168]], "relaxed_in": "r²SCAN", "starting_structure": "a measured one from the Crystallography Open Database"}, "ground_state": {"method": "r²SCAN", "program": "dft", "energy_above_hull_meV_per_atom": 0, "magnetic_order": "none"}, "notes_on_the_results": {"notes": ["By Löwdin's projections, Cu's d orbitals hold 9.71 electrons, and dxy + dx²−y² − (dxz + dyz)/2 − dz² is +0.27, with z along the axis of Vzz. These counts move charge from anions to cations, so they compare only between sites with like neighbours, and to about 0.03 electron. A positive imbalance makes Vzz more positive, but uneven p orbitals, which aren't counted, often outweigh it.", "Where the asymmetry is near 1, Vzz's sign and axis say little."]}, "run_times": {"this_property": ["r²SCAN single point with electric field gradients (36 atoms, 96 k-points): 30 s on 16 vCPUs (AMD EPYC).", "r²SCAN single point (36 atoms, 96 k-points): 30 s on 16 vCPUs (AMD EPYC).", "Together these used 16 vCPU-minutes."]}}